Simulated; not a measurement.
{"film": "amorphous InGaZnO₄ (cooled at 3 K/ps)", "defect": "one added H", "method": "Plane-wave PAW DFT in VASP 6.6.1, with the potentials In_d, Ga_d_GW, Zn, O and H, at 450 eV, in a periodic amorphous cell of about 72 metal atoms, made self-consistent at the one k-point (¼, ¼, ¼). Each run begins with a rough one in PBEsol, which in a charged cell gives a BRMIX warning, as it starts from neutral atoms. Every run is a single point at a structure that r²SCAN relaxed in our DFT code, in a cell that a learned potential had quenched. A defect's structure is a minimum from a search about one site. It needn't be the lowest there, nor its charge the stable one. The cell has one defect for about 100 O, and a uniform background cancels any charge. Its O are matched to the perfect film's by the least movement, which also names any vacant site, and a distance from the defect is from the nearest of that site and its H. The O K edge is the absorption of X-rays by one O's 1s electron, in the dipole approximation, as the mean of three polarisations. The cell is made self-consistent, without spin, with a whole 1s electron or half of one taken from that O and from the cell, in the meta-GGA r²SCAN or LAK. With that density held, the empty levels are found at four special k-points. A line's energy is its level, plus the cost in total energy of the whole hole in the same functional, plus one constant for each method, which puts crystalline ZnO's highest peak at 537.6 eV, the median of seven published spectra, which span 1.1 eV. Lines are Gaussians, 1 eV wide at half height, and there are no vibrations or excitations of a second electron. Everything is for 528 to 548 eV. The edge is where the cross-section first reaches 0.25 Mb, the mean energy is weighted by it, and a peak is a maximum that stands out by 3% of the highest. An initial-state shift is the depth of r²SCAN's 1s level with no hole, less the mean in the perfect cell. For that, the levels of the half of the atoms that lie furthest from the defect are aligned with the perfect cell's. The O is the hydroxyl's, or at a vacancy the one within 4 Å whose level the vacancy changes most, up or down. It's compared with the O at the same site of the perfect film. A film's spectrum would be the mean over all its O. The initial-state shifts aren't corrected for the charged defect's periodic images or background. In, Ga and Zn count as bonded to O within 2.65, 2.35 and 2.5 Å, and to H within 2.45, 2.2 and 2.25, and H to O within 1.3.", "film's_making": "The film is modelled by 8 cubic, periodic and stoichiometric cells of 168 atoms, with no surface and no hydrogen of their own. A learned potential cooled each from a melt, at 3 K/ps from 1,900 to 700 K, at no pressure. r²SCAN relaxed the cells to zero pressure, though a cube keeps a shear stress of about 1 GPa, and aged them: it put a vacancy (neutral, and +2) or a proton at each O, or a hydride beside each metal atom, relaxed, undid that and relaxed again, and kept any form that was over 0.04 eV lower with no O–O or metal–metal bond. A wider search can still find lower ones. A sputtered or ALD film isn't made so, and its structure may differ.", "known_errors": "At three sites in r²SCAN with a whole hole, a 3×3×3 mesh in place of the four k-points changed the cross-section by 1% on average, and moved the edge and peaks by at most 0.1 eV, though a faint peak can come or go. No larger cell was tried, and no second code has repeated a spectrum.", "lab_check": "Six measured peaks of crystalline β-Ga₂O₃, In₂O₃ and Mg(OH)₂ were compared with our nearest ones. On the scale that we had fixed beforehand, from the highest peaks of ZnO and MgO, r²SCAN's with a whole hole were 1.0 eV off on average, or 30% of the peaks' spacing, which misses our bar of 15%. That matched different peaks of MgO, so after seeing the spectra we set the scale here on ZnO alone. On it the miss is 0.5 eV (15%) with a whole hole in either functional, which is no fresh test. Half a hole does as well on the oxides, but gives no separate first peak in the hydroxide. The heights weren't checked, and we found no measured spectrum of a film like these or of a defect.", "series": "O K edges: added H atoms in amorphous InGaZnO₄ (cooled at 3 K/ps)", "cell": {"name": "cell 8, site 120", "atoms_with_no_defect": "In24 Ga24 Zn24 O96", "side_Å": 12.8, "film's_density_g/cm³": 5.88}, "charge": "+1", "hydrogen_is": "a hydroxyl", "atoms_within_4_Å_of_the_defect_or_described_below,_by_their_numbers_in_this_cell,_xyz_in_Å": "H 168: 0.00 0.00 0.00; O 97: -0.78 -0.51 -0.26; Ga 25: -0.86 -2.23 0.81; O 123: 1.01 2.12 -1.19; Zn 62: -0.39 1.41 -2.22; Zn 63: 1.63 -0.04 2.21; O 163: 0.09 -1.46 2.38; In 13: -2.73 0.39 0.46; Zn 65: -0.14 -1.95 -2.04; O 160: 2.75 -0.54 0.71; O 74: 0.56 -2.86 -0.22; O 87: 0.70 1.79 2.24; O 104: -2.11 1.93 -1.08; Zn 58: 2.34 -2.03 -0.53; O 158: -2.04 0.97 2.31; O 102: -0.21 -0.29 -3.22; In 15: 0.85 3.12 0.64; O 148: -2.58 -1.57 1.49; Ga 24: -1.57 -0.73 3.01; O 159: 1.82 -1.98 -2.46; O 81: -1.88 -2.83 -1.57; O 120: -3.69 -0.25 -1.29", "O": "atom 97", "is": "a hydroxyl's O", "neighbours_(and_how_many_O_each_metal_has)": "Ga at 2.03 Å (5 O), In at 2.26 Å (6 O), Zn at 2.38 Å (5 O); H at 0.968 Å", "from_the_defect_Å": 0.97, "in_the_perfect_film": "Ga at 1.89 Å (5 O), Zn at 1.95 Å (4 O), In at 2.16 Å (6 O)", "moved_from_there_Å": 0.15, "initial-state_shift_in_r²SCAN_eV": 0.73, "of_which_the_change_from_the_perfect_film_eV": 1.38, "absorption_in_the_perfect_film": {"cross-section_in_Mb_at_every_0.5_eV_from_528_eV": {"r²SCAN, whole hole": "0.00 0.00 0.00 0.00 0.00 0.02 0.06 0.14 0.25 0.44 0.75 0.96 0.89 0.71 0.59 0.66 0.84 0.89 0.82 0.77 0.74 0.74 0.71 0.67 0.65 0.65 0.61 0.54 0.48 0.42 0.39 0.35 0.33 0.33 0.32 0.34 0.38 0.39 0.38 0.36 0.36", "r²SCAN, half a hole": "0.00 0.00 0.00 0.01 0.02 0.06 0.11 0.17 0.27 0.46 0.68 0.81 0.85 0.74 0.66 0.76 0.88 0.87 0.91 0.93 0.91 0.88 0.85 0.85 0.85 0.83 0.79 0.71 0.64 0.59 0.54 0.47 0.42 0.39 0.39 0.42 0.45 0.46 0.43 0.41 0.41", "LAK, whole hole": "0.00 0.00 0.00 0.00 0.00 0.02 0.07 0.16 0.27 0.46 0.76 0.94 0.85 0.66 0.57 0.68 0.83 0.85 0.78 0.73 0.71 0.72 0.69 0.64 0.62 0.61 0.58 0.52 0.46 0.43 0.40 0.36 0.34 0.34 0.32 0.33 0.37 0.39 0.38 0.35 0.35"}, "peaks_in_eV_(and_Mb)": {"r²SCAN, whole hole": "533.6 (0.96), 536.4 (0.90), 546.4 (0.39)", "r²SCAN, half a hole": "533.9 (0.85), 537.4 (0.93), 546.4 (0.46)", "LAK, whole hole": "533.5 (0.94), 536.3 (0.87), 546.5 (0.39)"}, "edge_eV": {"r²SCAN, whole hole": 531.99, "r²SCAN, half a hole": 531.91, "LAK, whole hole": 531.93}, "mean_energy_eV": {"r²SCAN, whole hole": 538.71, "r²SCAN, half a hole": 539.01, "LAK, whole hole": 538.69}}, "absorption_with_the_defect": {"cross-section_in_Mb_at_every_0.5_eV_from_528_eV": {"r²SCAN, whole hole": "0.00 0.00 0.00 0.00 0.00 0.00 0.00 0.00 0.02 0.09 0.21 0.42 0.71 1.01 1.20 1.18 1.01 0.77 0.64 0.81 1.03 0.99 0.81 0.76 0.78 0.78 0.67 0.56 0.51 0.50 0.52 0.54 0.49 0.39 0.34 0.35 0.36 0.33 0.30 0.30 0.33", "r²SCAN, half a hole": "0.00 0.00 0.00 0.00 0.00 0.00 0.00 0.01 0.02 0.06 0.12 0.21 0.36 0.57 0.77 0.96 1.10 0.92 0.74 0.89 1.09 1.05 1.00 1.03 1.07 1.02 0.86 0.73 0.69 0.68 0.74 0.74 0.62 0.50 0.45 0.46 0.44 0.38 0.35 0.37 0.40", "LAK, whole hole": "0.00 0.00 0.00 0.00 0.00 0.00 0.00 0.00 0.03 0.13 0.29 0.51 0.78 0.99 1.10 1.08 0.95 0.76 0.65 0.78 0.99 0.97 0.78 0.71 0.74 0.76 0.68 0.56 0.49 0.48 0.51 0.53 0.49 0.40 0.34 0.34 0.36 0.35 0.31 0.29 0.31"}, "peaks_in_eV_(and_Mb)": {"r²SCAN, whole hole": "535.2 (1.22), 538.1 (1.05), 543.4 (0.54)", "r²SCAN, half a hole": "536.0 (1.10), 538.1 (1.10), 540.0 (1.07), 543.3 (0.76)", "LAK, whole hole": "535.1 (1.11), 538.2 (1.02), 540.4 (0.76), 543.5 (0.53)"}, "edge_eV": {"r²SCAN, whole hole": 533.11, "r²SCAN, half a hole": 533.66, "LAK, whole hole": 532.9}, "mean_energy_eV": {"r²SCAN, whole hole": 539.16, "r²SCAN, half a hole": 539.92, "LAK, whole hole": 539.12}}, "change_from_the_perfect_film_eV": {"edge": {"r²SCAN, whole hole": 1.12, "r²SCAN, half a hole": 1.75, "LAK, whole hole": 0.97}, "mean energy": {"r²SCAN, whole hole": 0.45, "r²SCAN, half a hole": 0.91, "LAK, whole hole": 0.42}}, "run_times": ["r²SCAN ground state, with core levels and field gradients, in VASP, 2 runs (168 to 169 atoms): 615 to 799 s each on 16 vCPUs (AMD EPYC, Intel Xeon).", "r²SCAN single point with a core hole, and its absorption at that density, in VASP, 2 runs (168 to 169 atoms): 1,366 to 3,319 s each on 16 vCPUs (AMD EPYC, Intel Xeon).", "r²SCAN single point with half a core hole, and its absorption at that density, in VASP, 2 runs (168 to 169 atoms): 2,342 to 2,779 s each on 16 vCPUs (AMD EPYC).", "LAK single point with a core hole, and its absorption at that density, in VASP, 2 runs (168 to 169 atoms): 2,304 to 3,608 s each on 16 vCPUs (Intel Xeon).", "LAK ground state, with core levels and field gradients, in VASP, 2 runs (168 to 169 atoms): 767 to 933 s each on 16 vCPUs (AMD EPYC, Intel Xeon)."]}